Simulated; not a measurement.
{"material": "amorphous SiO₂/largely crystalline HfO₂ with an oxide layer of 75% Li and 25% Y", "family": "dipole layers between amorphous silica and largely crystalline hafnia", "design": {"dopant": "Y", "codopant": "Li", "share": 75}, "added_cations_1e14_per_cm2": {"Li": 5.44, "Y": 1.81}, "method": "Learned potentials made this structure. NEP89 quenched the two films, and PET-MAD relaxed them, and then, with every mass set to 25 u, melted the middle of the stack at 5000 K, held it at 3200 K for 4.5 ps, cooled it to 1400 K in 9 ps and then to 100 K, and relaxed it. r²SCAN at 500 eV (PAW, Γ point, dipole correction) then relaxed it for up to 12 steps, towards 0.12 eV/Å. Atoms tagged 0 stayed where the potentials put them, and those tagged 2 moved as one body. The undoped stacks' and crystalline oxides' values were calculated beforehand in the DFT code, with the same PAW files. A threshold shift is the vacuum step of a blank, which is the same stack with a layer of HfO₂, less this stack's.", "check_against_measurements": "This method missed its check: for six elements, differences between mean shifts were 0.32 V off, where 0.25 was allowed and predicting no change gives 0.44. That supports a large change's direction, and not its size. The other quantities are unchecked. No measured shift was compared for Li. Measured with Y alone, in other stacks: −0.14 V for 0.1 nm of its oxide, and −0.22 V for 0.7 nm (Zheng et al., IEEE Transactions on Electron Devices, 2022).", "limits": "There is no silicon channel, gate metal or fixed charge, and the layer was put at the interface by hand. The potentials have no explicit long-range electrostatics. PET-MAD's energies favour large dipoles more than r²SCAN's do, so it probably exaggerates differences between layers. The slab's free faces can set its gap. The melt's height is fixed by an assumed volume for each oxide, which the added thickness mostly repeats.", "note": "This is one small glass. Its step scatters from glass to glass by 0.6 to 1.2 V, depending on the layer, so only the mean of many is a prediction. A state's shares are as the DFT code divides it among the atoms, and another division would give other shares.", "zero_of_the_shifts": "The blank only adds HfO₂ to HfO₂, which should shift nothing, yet its vacuum step lies 0.26 ± 0.05 V from that of the stack with no layer, for an unknown cause. So the zero of these shifts is unsure by about that much, and those from the blank were mostly more negative than the measured ones.", "threshold_shift_of_all_cells_V": {"mean": -0.751, "standard_error": 0.082, "cells": 127, "mean_from_the_stack_with_no_layer": -0.49}, "r2SCAN": {"vacuum_step_hafnia_less_silica_eV": -0.229, "slab_gap_eV": 4.116, "highest_filled_state_shares": {"O": 0.94, "Si": 0.01, "Hf": 0.04, "Y": 0.0, "Li": 0.0}, "lowest_empty_state_shares": {"O": 0.65, "Si": 0.26, "Hf": 0.01, "Y": 0.01, "Li": 0.07}, "threshold_shift_V": -0.826, "largest_force_left_eV_per_angstrom": 0.114, "dopants": {"Li": {"effective_coordination_number": 2.72, "oxygen_bond_angstrom": 2.001, "share_of_its_oxygens_on_Si": 0.72, "share_of_its_oxygens_on_Hf": 0.39}, "Y": {"effective_coordination_number": 5.44, "oxygen_bond_angstrom": 2.278, "share_of_its_oxygens_on_Si": 0.55, "share_of_its_oxygens_on_Hf": 0.64}}, "Si_O_Si_bridges": 41, "oxygens_on_one_Si": 14, "O_O_bonds": 0}, "structure_from_the_learned_potentials": {"cell_angstrom": [10.5, 10.5, 28.0], "elements": "O Si O O O Si Si Si Si O O Si O O Si O O Si O O O Si O O O O O Si Si Si O O O O O Si O Si O Si O O O Si Si O O O Si Si O O Si O Si O O O O O O Si O O Si O O O O O O Si Hf O O Hf O Hf O Hf O O Hf O Hf O O O O O Hf Hf Hf O O Hf O O O Hf O Hf O Hf O O O O Hf Hf Hf Hf O Hf O O O Hf O O O O O Hf O Hf O O O O Hf O O O O Hf O O O O O Hf O O O O O O Y Li O Li Li Y Li Li O Li", "tags": "00010110100001111010110111100011010001011100000110011110100001100101011122221121112222111111222122112222111122111222211221212211111221112122221111111111111111", "positions_angstrom": [[9.705, 2.914, 5.366], [5.353, 4.503, 6.777], [2.316, 9.972, 5.89], [6.344, 3.132, 10.41], [0.91, 6.389, 7.706], [5.925, 2.322, 15.127], [5.506, 9.613, 11.383], [0.956, 6.766, 6.107], [1.2, 6.024, 11.127], [6.154, 0.969, 7.972], [7.594, 1.298, 5.804], [10.492, 2.656, 8.516], [0.578, 3.699, 7.42], [7.284, 5.759, 12.884], [3.478, 2.299, 13.392], [1.229, 7.269, 10.016], [1.962, 10.186, 10.52], [9.18, 1.547, 6.142], [5.525, 9.73, 9.746], [6.654, 5.392, 6.397], [10.232, 5.32, 11.168], [2.483, 10.085, 12.07], [1.204, 1.643, 8.894], [2.632, 1.087, 12.726], [9.538, 9.478, 14.752], [6.364, 8.208, 11.581], [6.672, 3.303, 14.037], [7.882, 5.614, 7.403], [3.874, 9.891, 6.427], [2.011, 6.292, 8.892], [9.09, 4.308, 14.468], [6.139, 5.84, 10.505], [5.508, 2.968, 6.26], [1.708, 6.361, 12.578], [10.183, 0.298, 5.793], [0.75, 9.684, 6.356], [4.953, 0.424, 5.724], [7.814, 4.292, 13.432], [9.308, 1.839, 7.741], [5.327, 2.114, 11.173], [9.83, 10.494, 10.014], [4.422, 2.934, 12.202], [0.666, 5.363, 5.284], [6.073, 1.426, 6.406], [3.725, 6.947, 6.589], [9.153, 5.271, 6.558], [5.13, 4.514, 8.398], [2.115, 5.091, 9.993], [9.848, 3.754, 11.422], [10.303, 4.247, 6.099], [4.221, 5.457, 6.132], [9.786, 3.084, 9.915], [0.794, 0.101, 9.432], [7.003, 8.469, 14.405], [6.324, 4.517, 9.544], [3.804, 10.355, 7.991], [0.324, 3.078, 12.499], [2.442, 7.147, 5.653], [4.506, 8.368, 6.352], [0.769, 9.697, 7.989], [0.193, 8.203, 5.89], [8.371, 8.409, 15.191], [4.517, 1.78, 14.495], [7.91, 7.113, 8.053], [4.909, 0.551, 8.941], [4.032, 9.455, 12.041], [7.689, 4.542, 8.624], [4.346, 1.629, 9.95], [3.37, 6.848, 8.186], [1.516, 9.296, 13.078], [8.36, 3.617, 12.038], [6.128, 6.557, 12.035], [0.943, 6.653, 22.278], [0.935, 2.651, 20.709], [0.943, 5.176, 20.894], [4.441, 1.399, 22.29], [0.792, 3.746, 16.783], [0.569, 3.354, 14.498], [2.693, 5.502, 22.71], [1.092, 2.697, 18.521], [2.843, 6.948, 18.107], [5.926, 1.432, 18.428], [6.191, 4.062, 21.184], [6.193, 0.251, 22.716], [0.94, 1.396, 22.289], [7.939, 10.429, 20.895], [8.023, 8.94, 16.787], [2.627, 3.93, 19.127], [8.364, 0.892, 17.628], [0.504, 6.304, 17.564], [6.456, 10.483, 17.216], [4.379, 2.944, 18.356], [7.942, 6.652, 22.28], [4.438, 7.9, 20.702], [0.941, 10.431, 20.888], [9.579, 5.295, 16.424], [2.69, 2.693, 22.664], [7.936, 2.652, 20.704], [6.665, 0.937, 15.488], [9.98, 0.139, 16.559], [6.194, 7.942, 22.657], [7.941, 1.4, 22.288], [4.442, 10.427, 20.901], [2.691, 4.06, 21.188], [5.911, 6.753, 18.423], [2.555, 3.45, 14.042], [4.903, 9.096, 16.807], [4.785, 6.56, 12.882], [6.191, 9.314, 21.185], [9.69, 9.317, 21.174], [4.429, 8.109, 18.532], [2.339, 5.504, 16.757], [6.095, 6.035, 15.542], [4.442, 6.647, 22.285], [2.685, 7.945, 22.655], [9.684, 2.696, 22.666], [7.937, 7.902, 20.695], [1.043, 8.063, 18.451], [2.69, 9.255, 19.057], [9.692, 5.507, 22.708], [4.441, 5.176, 20.895], [9.657, 8.732, 19.018], [9.692, 7.947, 22.645], [6.301, 5.113, 17.182], [4.438, 2.648, 20.705], [2.69, 9.313, 21.18], [8.235, 6.194, 17.664], [2.937, 1.792, 17.791], [0.824, 5.374, 15.083], [6.304, 9.219, 19.03], [7.835, 7.841, 18.609], [9.693, 0.252, 22.706], [6.192, 5.5, 22.708], [0.886, 9.093, 16.734], [0.516, 0.874, 18.058], [7.886, 2.653, 18.535], [2.687, 0.25, 22.709], [4.13, 4.757, 17.285], [7.941, 5.179, 20.892], [0.944, 7.901, 20.691], [6.188, 2.693, 22.659], [9.69, 4.064, 21.189], [6.278, 3.929, 19.043], [0.1, 1.487, 15.164], [8.09, 3.875, 16.942], [9.26, 7.025, 15.262], [6.015, 0.696, 11.734], [2.914, 6.827, 15.317], [0.961, 7.56, 14.42], [3.213, 5.545, 13.4], [5.623, 3.132, 16.486], [2.297, 0.096, 17.721], [9.716, 7.845, 8.599], [5.04, 7.658, 14.87], [0.114, 0.115, 13.664], [6.654, 7.798, 9.253], [9.693, 3.488, 19.067], [8.552, 1.217, 9.74]]}, "structure_after_r2SCAN": {"cell_angstrom": [10.5, 10.5, 28.0], "elements": "O Si O O O Si Si Si Si O O Si O O Si O O Si O O O Si O O O O O Si Si Si O O O O O Si O Si O Si O O O Si Si O O O Si Si O O Si O Si O O O O O O Si O O Si O O O O O O Si Hf O O Hf O Hf O Hf O O Hf O Hf O O O O O Hf Hf Hf O O Hf O O O Hf O Hf O Hf O O O O Hf Hf Hf Hf O Hf O O O Hf O O O O O Hf O Hf O O O O Hf O O O O Hf O O O O O Hf O O O O O O Y Li O Li Li Y Li Li O Li", "tags": "00010110100001111010110111100011010001011100000110011110100001100101011122221121112222111111222122112222111122111222211221212211111221112122221111111111111111", "positions_angstrom": [[9.705, 2.914, 5.366], [5.353, 4.503, 6.777], [2.316, 9.972, 5.89], [6.39, 3.13, 10.346], [0.91, 6.389, 7.706], [5.952, 2.503, 14.931], [5.555, 9.669, 11.372], [0.956, 6.766, 6.107], [1.171, 6.136, 11.097], [6.154, 0.969, 7.972], [7.594, 1.298, 5.804], [10.492, 2.656, 8.516], [0.578, 3.699, 7.42], [7.355, 5.909, 12.758], [3.499, 2.457, 13.26], [1.226, 7.336, 9.947], [2.058, 10.203, 10.452], [9.18, 1.547, 6.142], [5.518, 9.75, 9.741], [6.654, 5.392, 6.397], [10.189, 5.456, 11.072], [2.55, 10.199, 12.012], [1.204, 1.643, 8.894], [2.687, 1.234, 12.576], [9.548, 9.654, 14.5], [6.407, 8.254, 11.475], [6.667, 3.492, 13.845], [7.882, 5.614, 7.403], [3.874, 9.891, 6.427], [2.011, 6.292, 8.892], [9.144, 4.467, 14.293], [6.139, 5.873, 10.44], [5.508, 2.968, 6.26], [1.678, 6.529, 12.519], [10.183, 0.298, 5.793], [0.75, 9.684, 6.356], [4.953, 0.424, 5.724], [7.854, 4.441, 13.292], [9.308, 1.839, 7.741], [5.354, 2.16, 11.119], [9.893, 10.522, 10.073], [4.466, 3.066, 12.084], [0.666, 5.363, 5.284], [6.073, 1.426, 6.406], [3.725, 6.947, 6.589], [9.153, 5.271, 6.558], [5.13, 4.514, 8.398], [2.101, 5.138, 10.028], [9.863, 3.879, 11.332], [10.303, 4.247, 6.099], [4.221, 5.457, 6.132], [9.789, 3.146, 9.87], [0.831, 0.104, 9.427], [6.998, 8.708, 14.125], [6.33, 4.529, 9.524], [3.804, 10.355, 7.991], [0.381, 3.218, 12.36], [2.442, 7.147, 5.653], [4.506, 8.368, 6.352], [0.769, 9.697, 7.989], [0.193, 8.203, 5.89], [8.361, 8.604, 14.923], [4.531, 1.921, 14.362], [7.91, 7.113, 8.053], [4.909, 0.551, 8.941], [4.093, 9.535, 12.07], [7.689, 4.542, 8.624], [4.348, 1.647, 9.93], [3.37, 6.848, 8.186], [1.558, 9.473, 13.023], [8.373, 3.724, 11.919], [6.143, 6.629, 11.944], [1.002, 6.934, 21.98], [0.993, 2.932, 20.412], [1.001, 5.457, 20.596], [4.499, 1.68, 21.992], [0.817, 3.908, 16.554], [0.607, 3.54, 14.362], [2.751, 5.784, 22.412], [1.151, 2.868, 18.266], [2.896, 7.162, 17.917], [5.991, 1.67, 18.188], [6.249, 4.343, 20.886], [6.251, 0.532, 22.419], [0.998, 1.677, 21.992], [7.997, 10.711, 20.598], [8.035, 9.154, 16.512], [2.643, 4.205, 18.8], [8.417, 1.11, 17.381], [0.55, 6.512, 17.38], [6.501, 10.719, 16.978], [4.439, 3.181, 18.109], [8.0, 6.933, 21.983], [4.496, 8.181, 20.405], [0.999, 10.712, 20.591], [9.612, 5.503, 16.246], [2.748, 2.974, 22.367], [7.995, 2.933, 20.407], [6.745, 1.142, 15.238], [10.002, 0.302, 16.322], [6.252, 8.223, 22.36], [7.999, 1.682, 21.991], [4.5, 10.708, 20.604], [2.749, 4.342, 20.891], [5.963, 7.018, 18.151], [2.59, 3.619, 13.894], [4.927, 9.354, 16.539], [4.786, 6.643, 12.752], [6.249, 9.595, 20.888], [9.748, 9.598, 20.877], [4.472, 8.354, 18.261], [2.384, 5.685, 16.614], [6.174, 6.318, 15.309], [4.5, 6.928, 21.987], [2.743, 8.226, 22.358], [9.742, 2.978, 22.368], [7.995, 8.183, 20.398], [1.103, 8.293, 18.199], [2.741, 9.517, 18.75], [9.75, 5.788, 22.41], [4.499, 5.457, 20.597], [9.712, 9.011, 18.702], [9.75, 8.228, 22.348], [6.338, 5.366, 16.932], [4.496, 2.929, 20.407], [2.748, 9.594, 20.883], [8.292, 6.412, 17.469], [3.012, 2.015, 17.54], [0.858, 5.577, 14.933], [6.352, 9.474, 18.75], [7.881, 8.086, 18.338], [9.751, 0.534, 22.408], [6.25, 5.782, 22.411], [0.938, 9.234, 16.417], [0.606, 1.042, 17.756], [7.934, 2.887, 18.263], [2.745, 0.531, 22.411], [4.22, 5.005, 17.042], [7.999, 5.46, 20.595], [1.002, 8.182, 20.394], [6.246, 2.974, 22.362], [9.748, 4.345, 20.891], [6.334, 4.178, 18.769], [0.121, 1.654, 14.948], [8.106, 4.103, 16.677], [9.236, 7.212, 15.043], [6.056, 0.756, 11.692], [2.969, 7.005, 15.165], [0.96, 7.796, 14.37], [3.185, 5.75, 13.366], [5.663, 3.339, 16.268], [2.385, 0.315, 17.359], [9.734, 7.788, 8.631], [5.028, 7.9, 14.662], [0.095, 0.304, 13.436], [6.675, 7.8, 9.291], [9.752, 3.724, 18.76], [8.596, 1.25, 9.876]]}, "run_times": ["melt and quench of 2 cells with the learned potential PET-MAD, 64 runs (158 atoms): 1,985 to 5,179 s each on 4 vCPUs (AMD EPYC, Intel Xeon).", "r²SCAN relaxation, 127 runs (158 atoms): 90 to 595 s each on 16 vCPUs (AMD EPYC, Intel Xeon).", "HSE06 single point, 4 runs (158 atoms): 403 to 1,016 s each on 16 vCPUs (AMD EPYC, Intel Xeon)."]}